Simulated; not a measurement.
{"subject": "Segregation of S in place of Si to the coincidence interface of Si-terminated NiSi2(111) with Ti-terminated TiN(111)", "series": ["Guests in place of Si at the coincidence interface of Si-terminated NiSi2(111) with Ti-terminated TiN(111), in which the guest changes", "S in place of Si at the interfaces of NiSi2 (fluorite), in which the other material or the faces that meet changes"], "method": "Plane-wave PAW r²SCAN, at a cutoff of 510 eV, with no spin–orbit coupling, zero-point energy or entropy. The periodic cell has 189 sites and one guest for every 0.88 nm² of the interface, 10.1 Å from its images. Its size is fixed, and its second interface, whose atoms are held, is 16.0 Å away across the NiSi2. The learned potential PET-MAD proposed forms at the interface from 47 starts. r²SCAN relaxed 6 of those forms, mostly the likeliest to be lowest. The perfect crystal, in a cell of 96 sites, was searched likewise. Throughout, the perfect crystal included, the guest replaces one Si atom. It may prefer another sort of site, which isn't compared here. A guest beside a vacancy wasn't tried, and a large one may lie lower there. Nor was it tried on the sites of the TiN or inside that, where it may lie lower. Relaxations ran to 0.015 eV/Å, looser than the program's default, on 4 k-points with a Gaussian smearing of 0.25 eV. Each energy is a single point on 27 k-points, at a smearing of 0.15 eV, with a search for lower electronic states, extrapolated to no smearing. In those the program solves a few k-points and interpolates to the rest, which isn't its default, and the search's trials take a coarser mesh. The other cells' meshes are about as dense. The other methods are such single points on r²SCAN's lowest structures, scaled to their own volume of NiSi2: PBEsol (480 eV, lengths × 1.0007) and RPBE (480 eV, lengths × 1.0174). Neighbours are an element's atoms up to 1.25 times as far as its nearest. A segregation energy is a form's energy less that of the guest's lowest form in the perfect crystal, so a negative one means that the interface binds it. Whether the guest would dissolve or precipitate isn't tested.", "known_errors": "In our tests on 6 cases at interfaces, twice the area moved the lowest segregation energy by 0.04 eV on average (8% of the mean size, and at most 0.11 eV), and the change in the work of separation by 0.07 eV on average (8% of the mean size, and at most 0.18 eV). Harder searches on other potentials found a form over 0.05 eV lower, in the bulk or at the interface, in none of 20 random cases, and on the faces in 4 of 20. None of those tests had a compound wire or SiO2. ", "lab_check": "Too few measurements could be compared to pass or fail our segregation energies at interfaces. Against the only one, a loosely measured enthalpy at Al's interface with Al₂O₃, r²SCAN bound the guest too weakly, by 57% of the measured size.", "clean_interface": {"method": "r²SCAN", "surface_cells_of_wire_and_partner": [7, 12], "angle_between_their_shortest_lattice_vectors_deg": 10.9, "wire_strain_percent": 0, "partner_principal_strains_percent": [-2.8, -2.8], "wire_thickness_A": 16.0, "partner_thickness_A": 9.5, "wire_atoms_in_a_full_layer": 21, "wire_atoms_added_at_the_interface": 0, "wires_outer_layers": [{"atoms": 21, "spacing_from_the_partners_first_layer_A": 2.79}], "pairs_across_the_interface": {"Ni-N": {"shortest_A": 3.99}, "Ni-Ti": {"shortest_A": 2.99, "within_3.41_A": {"pairs_per_nm2": 13.7, "mean_A": 3.09}}, "Si-N": {"shortest_A": 3.36}, "Si-Ti": {"shortest_A": 2.43, "within_3.25_A": {"pairs_per_nm2": 27.3, "mean_A": 2.75}}}, "a_layer_of_the_wire": "It has 3 planes, over which its values are means. The outermost plane is 2.09 Å from the partner's first layer.", "work_of_separation_J_m2": 3.46, "work_of_adhesion_against_a_perfect_face_J_m2": 3.46, "work_of_parting_one_layer_within_the_wire_J_m2": 2.17, "found_by": "learned potentials' searches over translations and the number of the wire's formula units, with the lowest forms relaxed in r²SCAN. The orientation and termination were chosen, and the interface was kept sharp."}, "in_the_perfect_crystal": [{"form": "in place of Si", "r²SCAN": {"site_without_the_guest": {"neighbours": "4 Ni at a mean 2.33 Å and 6 Si at a mean 2.69 Å", "Voronoi_volume_A3": 14.0}, "guest_to_neighbours_A": {"Ni": [2.35, 2.35, 2.36, 2.36], "Si": [2.76, 2.77, 2.77, 2.77, 2.77, 2.78]}, "guest_Voronoi_volume_A3": 14.9, "largest_move_of_the_host_A": 0.08, "guest_Bader_charge_e": -0.58, "guest_Hirshfeld_moment_muB": 0.0}, "PBEsol": {"guest_Hirshfeld_moment_muB": 0.0}, "RPBE": {"guest_Hirshfeld_moment_muB": 0.0}}], "at_the_interface": [{"form": "in place of Si, 0.6 Å from the plane", "such_places_per_nm2": 3.41, "r²SCAN": {"site_without_the_guest": {"neighbours": "3 Ni at a mean 2.36 Å, 2 Ti at a mean 2.62 Å and 3 Si at a mean 2.56 Å", "Voronoi_volume_A3": 14.3}, "guest_off_that_site_A": 0.74, "guest_to_neighbours_A": {"Ni": [2.22, 2.32], "Ti": [2.29, 2.39, 2.49], "Si": [2.5, 2.87]}, "guest_Voronoi_volume_A3": 14.0, "largest_move_of_the_host_A": 0.26, "guest_Bader_charge_e": -1.18, "guest_Hirshfeld_moment_muB": 0.0, "segregation_energy_eV": -1.49}, "PBEsol": {"guest_Hirshfeld_moment_muB": 0.0}, "RPBE": {"guest_Hirshfeld_moment_muB": 0.0}}, {"form": "in place of Si, 1.1 Å from the plane (the roomiest site)", "such_places_per_nm2": 1.14, "r²SCAN": {"site_without_the_guest": {"neighbours": "3 Ni at a mean 2.34 Å, 3 Ti at a mean 2.68 Å and 3 Si at a mean 2.74 Å", "Voronoi_volume_A3": 14.9}, "guest_off_that_site_A": 0.31, "guest_to_neighbours_A": {"Ni": [2.41, 2.42, 2.42], "Ti": [2.45, 2.45, 2.45], "Si": [3.03, 3.03, 3.03, 3.49, 3.5, 3.5, 3.74, 3.74, 3.75]}, "guest_Voronoi_volume_A3": 14.8, "largest_move_of_the_host_A": 0.1, "guest_Bader_charge_e": -1.14, "guest_Hirshfeld_moment_muB": 0.0, "segregation_energy_eV": -1.43}}, {"form": "in place of Si, 1.1 Å from the plane", "such_places_per_nm2": 3.41, "r²SCAN": {"site_without_the_guest": {"neighbours": "3 Ni at a mean 2.31 Å, 3 Ti at a mean 2.76 Å and 3 Si at a mean 2.67 Å", "Voronoi_volume_A3": 14.0}, "guest_off_that_site_A": 0.54, "guest_to_neighbours_A": {"Ni": [2.22, 2.48, 2.69], "Ti": [2.32, 2.36, 2.73], "Si": [2.81, 2.98, 3.3, 3.31]}, "guest_Voronoi_volume_A3": 14.5, "largest_move_of_the_host_A": 0.18, "guest_Bader_charge_e": -1.13, "guest_Hirshfeld_moment_muB": 0.0, "segregation_energy_eV": -1.29}}, {"form": "in place of Si, 0.8 Å from the plane", "such_places_per_nm2": 1.14, "r²SCAN": {"site_without_the_guest": {"neighbours": "3 Ni at a mean 2.35 Å, 3 Si at a mean 2.48 Å and 3 Ti at a mean 2.69 Å", "Voronoi_volume_A3": 13.8}, "guest_off_that_site_A": 0.61, "guest_to_neighbours_A": {"Ni": [2.23, 2.27], "Si": [2.3, 2.87], "Ti": [2.36, 2.74, 2.82]}, "guest_Voronoi_volume_A3": 15.3, "largest_move_of_the_host_A": 0.75, "guest_Bader_charge_e": -1.16, "guest_Hirshfeld_moment_muB": 0.0, "segregation_energy_eV": -0.81}}, {"form": "off its site, 2.6 Å from the plane, with one Si site (the tightest) left empty 2.0 Å away", "such_places_per_nm2": 3.41, "r²SCAN": {"site_without_the_guest": {"neighbours": "4 Ni at a mean 2.33 Å and 6 Si at a mean 2.66 Å", "Voronoi_volume_A3": 13.6}, "guest_off_that_site_A": 1.99, "guest_to_neighbours_A": {"Si": [2.12, 2.36, 2.47], "Ni": [2.21]}, "guest_Voronoi_volume_A3": 16.2, "largest_move_of_the_host_A": 1.57, "guest_Bader_charge_e": -1.19, "guest_Hirshfeld_moment_muB": 0.0, "segregation_energy_eV": -0.47}}, {"form": "in place of Si, 2.6 Å from the plane", "such_places_per_nm2": 3.41, "r²SCAN": {"site_without_the_guest": {"neighbours": "4 Ni at a mean 2.33 Å and 6 Si at a mean 2.69 Å", "Voronoi_volume_A3": 13.8}, "guest_to_neighbours_A": {"Ni": [2.27, 2.34, 2.36, 2.44], "Si": [2.69, 2.73, 2.76, 2.89, 2.9, 3.11]}, "guest_Voronoi_volume_A3": 15.2, "largest_move_of_the_host_A": 0.45, "guest_Bader_charge_e": -0.61, "guest_Hirshfeld_moment_muB": 0.0, "segregation_energy_eV": -0.23}}], "lowest_form": {"segregation_energy_eV": {"r²SCAN": -1.49, "PBEsol": -1.31, "RPBE": -1.26}, "agreement": "The methods agree on the sign. In r²SCAN, PBEsol and RPBE the interface binds the guest. They span 0.23 eV, or 15% of the largest."}, "cohesion": {"method": "The cell is parted between its two materials by 13 Å of vacuum, with a dipole correction, and relaxed. The change in the work of separation is the guest's energy on the faces less that in its lowest form at the interface (Rice and Wang's measure), so a positive one strengthens it and a negative one embrittles it. This is ideal brittle parting, with no plasticity, and it matters only as far as the guest gathers there. r²SCAN relaxed 4 of the potential's forms on the faces. The two materials stay joined at the cell's second interface.", "lab_check": "This sort missed its lab check, of the sign of a guest's effect on adhesion. With the guest in the lowest form that counted on either face, r²SCAN (in some cases r²SCAN+rVV10) had the right sign in 12 of 13 cases where it lowers a measured adhesion, and in 6 of 11 where it raises one (3 of 11 before we found values on oxides' faces unsound, and stopped counting them). With the guest kept on the wire's face those were 9 of 13 and 9 of 11. Most of the measurements are loose, and a bare face can be far more reactive than a real one.", "doubts": ["Some of these results are doubtful; see the notes after them."], "with_the_guest_on_the_face_of_the_wire": {"form": "1.4 Å beyond the outermost plane of the face of NiSi2, with one Si site left empty 3.0 Å away", "r²SCAN": {"site_without_the_guest": {"neighbours": "3 Ni at a mean 2.31 Å and 3 Si at a mean 2.61 Å"}, "guest_off_that_site_A": 2.98, "guest_to_neighbours_A": {"Si": [2.29, 2.3], "Ni": [2.29]}, "largest_move_of_the_host_A": 0.17, "guest_Bader_charge_e": -1.03, "guest_Hirshfeld_moment_muB": 0.0, "change_in_work_function_eV": 0.27, "segregation_energy_eV": -2.08}, "PBEsol": {"guest_Hirshfeld_moment_muB": 0.0}, "RPBE": {"guest_Hirshfeld_moment_muB": 0.0}, "change_in_work_of_separation_eV_per_guest": {"r²SCAN": -0.58, "PBEsol": -0.3, "RPBE": -0.62}, "at_this_coverage": {"r²SCAN": {"J_m2": -0.11, "percent_of_the_clean_work": -3.1}}, "agreement": "The methods agree on the sign. In r²SCAN, PBEsol and RPBE it lowers the work of this parting, which isn't the easiest. They span 0.32 eV, or 52% of the largest."}, "with_the_guest_on_the_face_of_the_other_material": {"form": "1.8 Å beyond the outermost plane of the face of TiN, with one Si site left empty on the other face", "r²SCAN": {"site_without_the_guest": {"neighbours": "3 Ni at a mean 2.31 Å and 3 Si at a mean 2.61 Å"}, "guest_to_neighbours_A": {"Ti": [2.42, 2.42, 2.42]}, "largest_move_of_the_host_A": 0.09, "guest_Bader_charge_e": -1.22, "guest_Hirshfeld_moment_muB": 0.12, "change_in_work_function_eV": 0.13, "segregation_energy_eV": -4.4}, "PBEsol": {"guest_Hirshfeld_moment_muB": 0.05}, "RPBE": {"guest_Hirshfeld_moment_muB": 0.08}, "change_in_work_of_separation_eV_per_guest": {"r²SCAN": -2.91, "PBEsol": -2.53, "RPBE": -2.84}, "at_this_coverage": {"r²SCAN": {"J_m2": -0.53, "percent_of_the_clean_work": -15.3}}, "agreement": "The methods agree on the sign. In r²SCAN, PBEsol and RPBE it lowers the work of separation of the interface. They span 0.38 eV, or 13% of the largest."}, "notes_on_the_results": {"doubts": ["In r²SCAN, PBEsol and RPBE, on the faces, the cell without the guest is magnetic, and the guest can change its moments.", "The clean NiSi2 parts more easily within itself, so this isn't where the joint would break, and its own atoms may also gain by staying on the other face."]}}, "structure": {"about": "The lowest form at the interface, relaxed in r²SCAN, in Å, from the guest outwards. The interface is normal to z.", "cell": [[9.52, 3.298, 0.0], [-7.616, 6.596, 0.0], [0.0, 0.0, 25.485]], "atoms": "S 0.00 0.00 0.00; Ni -0.67 -1.65 -1.33; Ti -1.10 1.02 1.73; Ni 1.25 1.70 -0.96; Ti -0.14 -1.75 1.62; Ti 1.76 0.45 1.70; Si 1.18 -0.52 -2.15; Si -0.83 2.71 -0.44; Si 1.18 -2.86 -0.47; Si 3.11 0.46 -0.45; N -1.41 -0.66 2.83; N 0.49 1.52 2.89; Si -2.67 -0.52 -1.91; N 1.46 -1.21 2.80; Ni -2.79 1.65 -1.12; Ni 2.94 -1.64 -1.40; Ti -3.04 -1.19 1.64; Ti 0.82 3.16 1.76; Si -2.56 -2.68 -0.43; Si 1.06 1.70 -3.35; Ti 2.79 -2.27 1.60; Si -0.75 -1.63 -3.58; Ti 0.19 -0.12 4.07; N -2.35 2.12 2.88; Si 1.22 4.14 -0.42; Si -0.82 -3.84 -2.00; N -0.42 -3.42 2.80; Si 3.06 2.71 -1.92; Ti -3.90 1.57 1.71; N 3.40 0.99 2.85; Ni 1.14 -0.52 -4.41; Si -2.58 1.66 -3.41; Ti -1.98 3.76 1.75; Si -4.67 0.57 -0.46; Ti -2.01 -3.97 1.70; Ti -2.67 0.45 4.07; Ti -0.76 2.65 4.09; Ti 4.68 -0.07 1.61; Ti -1.70 -2.29 4.05; Ni -4.55 -1.67 -1.04; Si 3.04 -1.68 -3.64; Ti 2.11 2.09 4.07; Ti 1.16 -2.85 4.03; Ni -2.69 -0.58 -4.30; Ti 3.06 -0.66 4.05; N -4.27 -0.09 2.84; Si -0.79 0.55 -5.09; N -3.28 -2.83 2.84; N -0.40 4.30 2.89; Ni -0.75 2.73 -4.36; Si 4.93 -0.55 -1.94; Si 4.61 -2.73 -0.46; N 4.33 -1.72 2.84; N -1.08 0.98 5.33; N -0.11 -1.76 5.34; N 1.80 0.43 5.33; Si -4.59 2.73 -2.06; Ni -0.80 -3.86 -4.31; Si 1.13 -2.77 -5.07; Ni 3.07 2.69 -4.27; Si -4.55 -1.66 -3.41; Si 3.05 0.54 -5.10; Ti -5.83 -0.71 1.59; N -2.98 -1.20 5.34; N 0.86 3.20 5.33; Ti -3.63 3.21 4.06; Ti -4.55 -1.75 4.08; Si -2.68 -2.79 -5.08; N 2.73 -2.29 5.34; Si 1.14 3.81 -5.06; N -5.20 2.67 2.79; Ni 4.95 -0.54 -4.29; Ti 0.53 1.54 6.56; Ti -1.40 -0.67 6.61; Si 1.12 -0.57 -6.68; N -3.95 1.55 5.33; N -2.03 3.77 5.33; Si -4.55 0.52 -5.07; Ni -6.49 1.65 -1.41; Ni -4.54 2.72 -4.38; Ti 1.47 -1.20 6.62; Ti -5.52 1.00 4.04; N -2.01 -3.92 5.33; Ni 6.76 -1.58 -1.01; N 4.65 -0.09 5.34; Si -2.68 -0.60 -6.62; Si -0.76 2.71 -6.64; Ti -6.76 2.05 1.58; Ti -2.35 2.10 6.56; Ti 5.92 -1.18 4.07; Ti -0.44 -3.39 6.62; Ni -0.80 0.50 -7.45; Ti 3.38 1.01 6.64; Si -6.48 1.63 -3.64; Si 4.99 -2.76 -5.07; N -7.08 0.43 2.82; Si -0.77 -3.91 -6.62; Si 3.06 2.69 -6.61; N 0.18 -0.11 7.80; Si 6.82 -1.75 -3.38; Ti -0.43 4.32 6.56; Ti -4.25 -0.10 6.65; N -5.82 -0.65 5.34; Ti -3.30 -2.83 6.65; Ni 1.13 -2.79 -7.38; Ni 3.04 0.50 -7.44; Ti 4.31 -1.72 6.61; N -0.75 2.66 7.71; Si 4.95 -0.57 -6.62; N -2.68 0.48 7.84; Ni -2.65 -2.81 -7.43; N -1.70 -2.28 7.88; N 2.10 2.07 7.84; Si -0.75 -1.70 -8.20; Ni 1.17 3.78 -7.42; N 1.15 -2.84 7.85; Si 1.12 1.59 -8.22; N 3.06 -0.65 7.88; Si -4.54 2.72 -6.66; Ni -4.57 0.52 -7.42; Si -2.67 1.63 -8.22; Ti -5.20 2.65 6.62; N -6.77 2.11 5.34; Si 3.04 -1.71 -8.19; Ti -1.07 1.05 8.85; Ti 1.77 0.39 8.99; N -3.61 3.23 7.80; Ti -0.09 -1.73 9.10; N -4.56 -1.74 7.92; Ni 4.97 -2.76 -7.43; Ti -8.35 1.56 4.06; Ti 0.80 3.18 8.85; Si -4.56 -1.70 -8.14; Ti -2.97 -1.14 9.09; N -5.52 1.01 7.88; Ti -7.07 0.46 6.61; Ti 2.74 -2.33 9.10; Ti -1.98 3.74 8.85; Si -0.78 0.49 -9.77; N 5.94 -1.18 7.84; Ti -3.97 1.61 8.99; Ti -1.96 -3.92 8.99; Si 1.14 -2.82 -9.71; Ti 4.69 -0.12 9.09; Si 3.03 0.47 -9.76; Si -2.64 -2.83 -9.75; Si 1.16 3.77 -9.76; Si -6.47 1.61 -8.19; Ni -0.73 -1.73 -10.53; Ni 1.11 1.57 -10.56; Si -4.56 0.51 -9.75; Ti -5.88 -0.66 9.09; Si 6.89 -1.71 -8.22; Ni -2.66 1.62 -10.57; Ni 3.03 -1.74 -10.52; Si -0.76 0.30 11.12; Si 4.97 -2.80 -9.76; Si 1.16 -0.62 -11.36; Ni -4.56 -1.72 -10.42; N -8.34 1.55 7.80; Si -2.67 -0.62 -11.22; Ti -6.81 2.13 9.10; Si 3.18 0.57 11.10; Si 1.15 -2.84 11.15; Si -2.82 -2.79 11.10; Si -0.76 2.67 -11.47; Si 1.29 3.83 11.12; Ni 1.21 -0.65 11.78; Ni -0.75 2.66 11.58; Si 3.06 2.67 -11.22; Si -4.52 0.29 11.10; Si -0.76 -3.91 -11.37; Si 4.96 -0.62 -11.21; Ni -2.65 -0.68 12.04; Ni -0.77 -3.88 11.78; Si 4.83 -2.76 11.12; Ni -6.48 1.61 -10.52; Si -4.57 2.67 -11.37; Si 1.14 1.55 12.53; Ni 3.09 2.68 12.04; Ni 6.90 -1.75 -10.57; Si -0.73 -1.74 12.62; Si -2.65 1.57 12.53; Ni -4.60 2.61 11.78; Ni 4.93 -0.62 12.04; Si 3.05 -1.76 12.62; Si -4.56 -1.74 -12.74; Si -6.48 1.58 12.62; Si 6.88 -1.75 12.53"}, "run_times": ["relaxations with the learned potential PET-MAD, which propose the guest's sites, 3 runs (96 to 189 atoms): 71 to 409 s each on 16 vCPUs (AMD EPYC, AMD EPYC 9755).", "r²SCAN relaxation, 10 runs (96 to 189 atoms): 78 to 766 s each on 8 vCPUs (AMD EPYC, Intel Xeon).", "r²SCAN single point, with a search for lower electronic states, in the DFT code, 2 runs (96 atoms): 387 to 442 s each on 8 vCPUs (AMD EPYC).", "PBEsol stresses of the perfect crystal, for its lattice, in the DFT code (3 atoms): 6 s on 16 vCPUs (AMD EPYC).", "PBEsol single point, with a search for lower electronic states, in the DFT code, 2 runs (96 atoms): 169 to 231 s each on 8 vCPUs (AMD EPYC).", "RPBE stresses of the perfect crystal, for its lattice, in the DFT code (3 atoms): 6 s on 16 vCPUs (AMD EPYC).", "RPBE single point, with a search for lower electronic states, in the DFT code, 2 runs (96 atoms): 179 to 277 s each on 8 vCPUs (AMD EPYC).", "r²SCAN relaxation, 7 runs (189 atoms): 13 to 38 s each on one H100.", "r²SCAN single point, with a search for lower electronic states, in the DFT code (189 atoms): 1,089 s on 16 vCPUs (AMD EPYC).", "r²SCAN single point, with a search for lower electronic states, in the DFT code, 5 runs (189 atoms): 57 to 219 s each on one H200.", "r²SCAN single point, with a search for lower electronic states, in the DFT code, 5 runs (189 atoms): 63 to 329 s each on one H100.", "PBEsol single point, with a search for lower electronic states, in the DFT code, 3 runs (189 atoms): 26 to 86 s each on one H200.", "RPBE single point, with a search for lower electronic states, in the DFT code, 3 runs (189 atoms): 28 to 84 s each on one H200.", "r²SCAN relaxation, 2 runs (189 atoms): 29 to 30 s each on one H200.", "PBEsol single point, with a search for lower electronic states, in the DFT code, 2 runs (189 atoms): 72 to 96 s each on one H100.", "RPBE single point, with a search for lower electronic states, in the DFT code, 2 runs (189 atoms): 83 to 84 s each on one H100."]}